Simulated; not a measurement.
{"formula": "LiSn2As2", "space_group": "R-3m", "property": "sound speeds, the Debye temperature, and rough estimates of the thermal conductivity", "method": {"name": "Christoffel's equation for sound, starting from the crystal as relaxed in PBE+D3", "program": "dft", "run_in": "PBE+D3", "by_quantity": ["Debye temperature, longitudinal speed of sound, transverse speed of sound: PBE+D3, from the elastic constants"], "in_general": "The elastic constants, from strained cells in the ground state's own method, give the speeds and the Debye temperature. Cahill's model gives the conductivity of a glass, and Slack's formula a rough one for the crystal, with no scattering calculated and the anharmonicity guessed from Poisson's ratio. In our test on 51 measured crystals, with r²SCAN's elastic constants, Slack's was typically off by a factor of 2.6, either way. The ground state's own program gives the stresses. Our own scripts fit the elastic constants to them, and apply the published formulas.", "caveats": ["The real crystal has Sn in place of some of this Li. This is the ideal LiSn₂As₂."]}, "values": {"longitudinal_sound_speed_of_a_polycrystal_in_km/s": 3.63, "shear_sound_speed_of_a_polycrystal_in_km/s": 2.07, "Debye_mean_of_the_sound_speeds_in_km/s": 2.28, "highest_sound_speed_in_any_direction_in_km/s": 4.08, "lowest_sound_speed_in_any_direction_in_km/s": 1.86, "acoustic_impedance_of_a_polycrystal_in_MRayl": 21.1, "Debye_temperature_from_the_elastic_constants_in_K": 240, "least_lattice_thermal_conductivity_at_300_K_by_Cahill's_model_in_W/(m_K)": 0.52, "lattice_thermal_conductivity_at_300_K_by_Slack's_formula_in_W/(m_K)": null}, "structure": {"cell": {"a": 3.989, "c": 24.528}, "sites": [["Li", "3a", 0, 0, 0], ["Sn", "6c", 0, 0, 0.2148], ["As", "6c", 0, 0, 0.3939]], "relaxed_in": "PBE+D3", "starting_structure": "a calculated one, made by putting other elements into a structure from the Materials Project or the Crystallography Open Database and relaxing it with the learned potential PET-OMat"}, "notes_on_the_results": {"notes": ["Sound, from the elastic constants by the DFT code's PBE+D3: in a polycrystal 3.63 km/s lengthwise and 2.07 in shear, from a bulk modulus of 43.2 GPa, a shear modulus of 24.9 GPa and a density of 5.81 g/cm³. Its acoustic impedance is 21.1 MRayl.", "The three waves' speeds in km/s are 4.08, 2.32 and 1.86 along a; 3.09, 1.86 and 1.86 along c. Over all directions they range from 1.86 to 4.08.", "Debye temperature: 240 K, from a mean speed of 2.28 km/s, which is over the single crystal's directions and weights the slowest waves most.", "Cahill's model gives 0.52 W/(m K) at 300 K for the conductivity that its lattice would have as a glass, which is roughly the least that it could have.", "In PBE+D3 it is a metal, whose electrons carry and scatter heat, so Slack's estimate is left out."]}, "run_times": {"this_calculation": ["PBE+D3 relaxation in a fixed cell for the elastic constants, 4 runs (5 atoms, 17×17×17 k-mesh): from 60 s (5 steps) to 2.2 min (6 steps) on 16 vCPUs, summing to 6.3 min."]}}